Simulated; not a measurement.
{"formula": "Zn2SnSe4", "space_group": "I-4", "property": "point defect", "of": {"defect": "interstitial H"}, "method": {"name": "HSE06 supercell at one k-point, with the atoms held where r²SCAN+rVV10 left them after a search in PBEsol, and corrected for its size", "program": "VASP 6.6.1, with our DFT code for the band gap and the permittivities, and pydefect 0.10.1 for the correction"}, "notes": ["Charges from +1 to −1 were calculated, in a supercell of 56 atoms whose images lie 11.2 Å apart. There, at one mean-value k-point, away from Γ, VASP relaxed ten defect structures with PBEsol, and then, with r²SCAN+rVV10, the best at each charge that the defect held. A relaxation stops, often at its first step in the second functional, once it is predicted to gain under 4 meV more in the first or 8 meV in the second, and that gain is counted. One that runs out of steps may have up to 50 meV left. The size correction (after Kumagai and Oba) uses a static permittivity of 10.3 to 10.5 by axis.", "Only its likeliest places were calculated, so a lower one may have been missed. Only the nearest neighbours are listed, so longer bonds may be left out.", "The remaining notes are on the crystal's structure and ground state.", "The gap in r²SCAN+rVV10 is typically 20 to 30% too narrow, by our tests.", "With spin–orbit coupling a gap in r²SCAN+rVV10 is usually too narrow, so it needn't be nearer the real one than the gap without."], "caution": "Some of these results are doubtful; see the notes after them.", "values": {"host_band_gap_eV": 1.77, "stable_charges": [1, -1], "further_charges_may_be_stable": true, "transition_levels": [{"charges": "+1/-1", "above_valence_band_eV": 1.68, "below_conduction_band_eV": 0.09}]}, "structure": {"cell": {"a": 5.586, "c": 11.244}, "sites": [["Zn", "2a", 0, 0, 0], ["Zn", "2c", 0, 0.5, 0.25], ["Sn", "2b", 0, 0, 0.5], ["Se", "8g", 0.2277, 0.2586, 0.8634]], "relaxed_in": "r²SCAN+rVV10", "starting_structure": "a calculated one from the Alexandria database"}, "ground_state": {"method": "r²SCAN+rVV10", "program": "our DFT code", "energy_above_hull_meV_per_atom": 27, "magnetic_order": "none"}, "notes_on_the_results": {"notes": ["VASP then ran HSE06 on four of the defect's structures and on the perfect cell, with the atoms held. Those are the states that were stable in r²SCAN or might become so, and the hybrid hasn't tested any other charge. The valence-band top is the perfect cell's highest level, moved by r²SCAN's step from its k-point to the true top, and the gap of 1.8 eV is HSE06's by our DFT code. These values leave out spin–orbit coupling, which narrows the ground state's gap by 0.11 eV.", "As the Fermi level rises through the gap, the defect's charge goes from +1 to −1. (+1/−1) lies 1.68 eV above the valence-band top and 0.09 eV below the conduction-band bottom. It takes more than one electron at once, but there the charge 0 lies 0.07 eV higher by a hydrogen-like estimate, so near that a negative U isn't shown.", "Counting from the valence-band top, the study from r²SCAN+rVV10's energies, in the same gap, has (+1/0) at 1.51 eV; (0/−1) at 1.56 eV. That study's energy at a charge of 0 isn't plain r²SCAN's, whose self-interaction tends to spread a carrier. The trapped electron's energy is taken from its orbital, as calculated in the same structure without that carrier. Not all of that study's levels are settled.", "At a charge of +1, it has 1 Se at 1.51 Å. At a charge of −1, it has 1 Sn at 1.78 Å.", "A charge of 0 came out stable in r²SCAN, and here its energy is only an estimate, so the level that skips it may be false.", "The level (+1/−1) lies so near the conduction-band bottom that the charge −1 may not be stable.", "Another form of this crystal is 2 meV per atom lower, so this one may be unstable to a distortion that this supercell can't hold."], "on_the_method": {"known_error": "This sort of defect wasn't checked systematically, but donors' levels deeper than 0.1 eV were 0.3 eV from measured ones on average, and anion vacancies' 0.5 eV."}}, "run_times": {"this_property": ["Our DFT code, r²SCAN single point, 2 runs (7 atoms): 6 s (4×4×4 k-mesh) and 11 s (245 k-points) on 4 vCPUs (AMD EPYC).", "Our DFT code, r²SCAN single point with band energies, 3 runs (7 atoms): from 7 s (4×4×4 k-mesh, bands at 3 k-points) to 11 s (4×4×4 k-mesh, bands at 49 k-points) on 4 vCPUs (AMD EPYC), summing to 26 s.", "Our DFT code, HSE06 single point with band energies (7 atoms, 5×5×5 k-mesh, bands at 2 k-points): 86 s on 16 vCPUs (AMD EPYC).", "Our DFT code, r²SCAN DFPT Γ-point phonons, permittivity and Born charges with their ground state (7 atoms, 128 k-points, further k-points of its own for the field's response): 49 s on 16 vCPUs (AMD EPYC).", "pydefect, finite-size charge corrections, 15 runs: 2 to 3 s each on 4 vCPUs (AMD EPYC), summing to 35 s.", "Its runs, timed or not, include those on the perfect crystal, and the semilocal search for the defect's structures."]}}